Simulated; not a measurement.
{"formula": "IrSi3", "space_group": "P6_3mc", "property": "sound speeds, the Debye temperature, and rough estimates of the thermal conductivity", "method": {"name": "Christoffel's equation for sound, starting from the crystal as relaxed in AM05", "program": "VASP 6.6.1", "in_general": "The elastic constants, from strained cells in the ground state's own method, give the speeds and the Debye temperature. Cahill's model gives the conductivity of a glass, and Slack's formula a rough one for the crystal, with no scattering calculated and the anharmonicity guessed from Poisson's ratio. In our test on 51 measured crystals, with r²SCAN's elastic constants, Slack's was typically off by a factor of 2.6, either way. The ground state's own program gives the stresses. Our own scripts fit the elastic constants to them, and apply the published formulas."}, "values": {"longitudinal_sound_speed_of_a_polycrystal_in_km/s": null, "shear_sound_speed_of_a_polycrystal_in_km/s": null, "Debye_mean_of_the_sound_speeds_in_km/s": null, "highest_sound_speed_in_any_direction_in_km/s": null, "lowest_sound_speed_in_any_direction_in_km/s": null, "acoustic_impedance_of_a_polycrystal_in_MRayl": null, "Debye_temperature_from_the_elastic_constants_in_K": null, "least_lattice_thermal_conductivity_at_300_K_by_Cahill's_model_in_W/(m_K)": null, "lattice_thermal_conductivity_at_300_K_by_Slack's_formula_in_W/(m_K)": null}, "structure": {"cell": {"a": 4.74, "c": 6.226}, "sites": [["Ir", "2b", "1/3", "2/3", 0], ["Si", "6c", 0.1674, 0.8326, 0.3359]], "relaxed_in": "AM05", "starting_structure": "a calculated one from the Materials Project"}, "notes_on_the_results": {"notes": ["Sound, from the elastic constants by VASP's AM05: not settled. Two cells with opposite strains lie on average 6.76 meV per atom lower than they would if their stress were linear in the strain, so the stresses give no reliable elastic constants. That happens where a strain of that size tips the atoms towards another arrangement."]}, "run_times": {"this_calculation": ["The learned potential PET-OMat, finite-difference Hessian to precondition DFT's relaxation, 5 runs (8 atoms): 10 to 12 s each on 4 vCPUs (Intel Xeon), summing to 54 s.", "VASP, AM05 relaxation in a fixed cell for the elastic constants, 5 runs (8 atoms, 2,156 k-points): from 68 s (2 steps) to 31 min (9 steps) on 16 vCPUs, summing to 65 min.", "VASP, AM05 single point for the elastic constants (8 atoms, 2,156 k-points): 40 s on 16 vCPUs (AMD EPYC).", "Together these used 18 vCPU-hours."]}}